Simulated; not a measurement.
{"formula": "LaY6Sc2", "space_group": "P-62m", "property": "orbital make-up of the electronic states", "method": {"name": "r²SCAN, with Löwdin's projections of the states", "program": "our DFT code", "known_error": "In our tests on 61 crystals, our DFT code and VASP agreed within 0.05 eV on a centre and 1 point on a share nine times in ten, but another choice of orbitals often changes a share by 10 to 60% of itself, and typically moves a centre by 0.1 eV, or by 0.3 for an early metal's d and 0.7 for a metal's p."}, "notes": ["Our DFT code projects the states on free atoms' orbitals, made orthogonal by Löwdin's method, and our own script averages over energy, so counts and shares are approximate.", "A shell's centre is the mean energy of the middle 80% of its filled states, over all its element's atoms, and its marks are the means around their 10% and 90% points. Its count includes its share of the bonds, so a formally empty shell has one too.", "Energies are from the Fermi level, and states are counted down to −12 eV, or −17 for La 5d, Y 4d and Sc 3d. A shell may have gaps between its marks, so its centre is a mean and needn't be a level. Weight in a distant band can pull a mark far out, and the centre too.", "Densities of states are of both spins, and are converged to about 5%, except beside narrow peaks and in dips. Those at the Fermi level are averaged over about 0.1 eV, so beside a steep edge they take in its tail.", "The rest of the states lies in shells that aren't named, such as most elements' outer s, or in no orbital, as between the atoms. Most metals' empty p shells aren't projected on, so their neighbours' counts and shares take in part of that weight.", "The d shells of La, Y and Sc are wide enough to take in part of the neighbours' states, so their weight in the filled states and at the Fermi level can be too high.", "The f shell of La is empty in the free atom, so its count is mixed in from other states, and its weight in the filled states and at the Fermi level depends much on the projection."], "caution": "The crystal's structure or ground state is in some doubt; see the notes after the results.", "structure": {"cell": {"a": 9.711, "c": 3.529}, "sites": [["La", "1a", 0, 0, 0], ["Y", "3f", 0.3655, 0, 0], ["Y", "3g", 0.6829, 0, 0.5], ["Sc", "2d", "1/3", "2/3", 0.5]], "relaxed_in": "r²SCAN", "starting_structure": "a calculated one from the Alexandria database"}, "values": {"filled_shells": {"La 5d": {"electrons_per_atom": 2.6, "centre_eV": -1.16, "lower_mark_eV": -2.1, "upper_mark_eV": -0.3}, "La 4f": {"electrons_per_atom": 0.1, "centre_eV": -0.67, "lower_mark_eV": -1.5, "upper_mark_eV": -0.1}, "Y 4d": {"electrons_per_atom": 2.1, "centre_eV": -0.94, "lower_mark_eV": -2.0, "upper_mark_eV": -0.2}, "Sc 3d": {"electrons_per_atom": 1.7, "centre_eV": -0.72, "lower_mark_eV": -1.8, "upper_mark_eV": -0.2}}, "states_at_the_fermi_level_per_eV_per_atom": 1.24, "mean_states_per_eV_per_atom_in_ranges_from_the_fermi_level": {"−1.5 to 0 eV": 1.23, "−0.3 to 0 eV": 1.11, "0 to 0.3 eV": 1.3, "0 to 1.5 eV": 1.63}, "shares_at_the_fermi_level_percent": {"Y 4d": 55, "Sc 3d": 24, "La 5d": 9, "La 4f": 1, "the rest": 11}, "states_at_the_fermi_level_per_eV_per_atom_of_its_element": {"La 5d": 1.02, "La 4f": 0.11, "Y 4d": 1.03, "Sc 3d": 1.31}}, "ground_state": {"method": "r²SCAN", "program": "our DFT code", "energy_above_hull_meV_per_atom": 82, "magnetic_order": "ferromagnetic"}, "notes_on_the_results": {"notes": ["Within 1.5 eV of the Fermi level the density of states, per eV and atom and averaged over about 0.1 eV, is highest (2.34) at +1.45 eV. Within 1.5 eV of the Fermi level it is lowest (0.85) at −1.20 eV.", "The remaining notes are on the crystal's structure and ground state.", "DFT often gives a metal weak moments that the real one lacks, so this one's may not be real."]}, "run_times": {"this_property": ["Our DFT code, r²SCAN single point with density of states (9 atoms, 250 k-points, 1,216-point k-mesh for the density of states, spin-polarised): 66 s on 16 vCPUs (AMD EPYC)."]}}